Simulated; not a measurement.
{"formula": "MoSe2", "space_group": "P6_3/mmc", "property": "the elastic constants, and the bulk, shear and Young's moduli", "method": {"name": "small strains, starting from the crystal as relaxed in rVV10", "program": "VASP 6.6.1", "run_in": "rVV10", "as_run": ["VASP strained the relaxed crystal, in rVV10."], "by_quantity": ["bulk modulus: rVV10, Hill's mean"], "in_general": "The cell is strained slightly along each independent direction, its atoms are relaxed, and the elastic constants are read from the stresses, in the ground state's own method and magnetic order. The moduli are Hill's means for a dense polycrystal at 0 K. They say how a perfect crystal gives at first, and nothing of when it yields or breaks. Our DFT code, VASP or ABINIT gives the forces and stresses, and our own scripts fit the constants to them. Outside our DFT code they also relax the atoms, and they correct VASP's stress for its cutoff."}, "notes": ["VASP strained the relaxed crystal, in rVV10."], "caution": "Some of these results are doubtful; see the notes after them.", "structure": {"cell": {"a": 3.361, "c": 13.146}, "sites": [["Mo", "2c", "1/3", "2/3", 0.25], ["Se", "4f", "1/3", "2/3", 0.6214]], "relaxed_in": "rVV10", "starting_structure": "a calculated one from the Materials Project"}, "values": {"bulk_modulus_in_GPa": 49, "shear_modulus_in_GPa": 31, "Young's_modulus_in_GPa": 76}, "notes_on_the_results": {"notes": ["Elastic constants in GPa (atoms relaxed under strains of about 1%, x along a and y in the plane of a and b): C₁₁ = 160, C₁₂ = 41.3, C₁₃ = 14.1, C₃₃ = 53.8, C₄₄ = 13.7.", "A polycrystal, by Hill's mean: bulk modulus 49.2 GPa, shear modulus 30.6 GPa, Young's modulus 76.1 GPa, Poisson's ratio 0.24. The crystal is so anisotropic that the mean is only a rough guide, since Reuss's and Voigt's bounds put the bulk modulus between 41.3 and 57.1 GPa and the shear modulus between 23.5 and 37.7 GPa."]}, "run_times": {"this_calculation": ["The learned potential PET-OMat, finite-difference Hessian to precondition DFT's relaxation, 5 runs (6 atoms): 9 to 12 s each on 4 vCPUs (AMD EPYC), summing to 49 s.", "VASP, rVV10 relaxation in a fixed cell for the elastic constants, 5 runs (6 atoms, 576 k-points): from 66 s (1 step) to 5.3 min (3 steps) on 16 vCPUs (AMD EPYC), summing to 15 min.", "VASP, rVV10 single point for the elastic constants (6 atoms, 576 k-points): 46 s on 16 vCPUs (AMD EPYC).", "Together these used 4.2 vCPU-hours."]}}